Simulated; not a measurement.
{"formula": "KZnAs", "space_group": "P-6m2", "property": "refractive index and optical absorption", "method": {"name": "r²SCAN+rVV10 by independent particles, moved to HSE06's gap, without excitons, local fields, phonons or spin–orbit coupling", "program": "dft", "known_error": "In our tests on 54 crystals with direct gaps over 1.2 eV, it missed the refractive index measured below the gap by 3% on average, while Abbe numbers were about a quarter too high, and absorption near the edge was often only half the measured."}, "notes": ["The onsets share the error of HSE06's gap. In our tests on 150 semiconductors to which it gave 1 to 4 eV, HSE06 missed the measured gap by 0.3 eV on average, and was up to about 1 eV too narrow in ionic ones.", "The remaining notes are on the crystal's structure and ground state.", "A real form can lie above another if it is made at high pressure or temperature. DFT can also misrank two forms, as r²SCAN puts rutile above anatase, and hcp Co above bcc."], "caution": "Some of these results are doubtful; see the notes after them.", "structure": {"cell": {"a": 4.185, "c": 5.116}, "sites": [["K", "1a", 0, 0, 0], ["Zn", "1d", "1/3", "2/3", 0.5], ["As", "1f", "2/3", "1/3", 0.5]], "relaxed_in": "r²SCAN+rVV10", "starting_structure": "a calculated one from the Materials Project"}, "values": {"refractive_index_at_long_wavelengths": 2.8, "electronic_permittivity": 7.85, "refractive_index_at_589_nm": 3.07, "refractive_index_at_589_nm_by_polarisation": {"across c": 3.42, "along c": 2.29}, "birefringence_at_long_wavelengths": 0.918, "birefringence_at_589_nm": 1.129, "abbe_number": null, "onset_of_direct_absorption_at_1_per_μm_eV": 1.26, "onset_above_band_gap_eV": 0.13, "onset_of_direct_absorption_at_10_per_μm_eV": 1.99, "direct_absorption_at_589_nm_per_μm": 12, "efficiency_of_an_ideal_solar_cell_0.5_μm_thick_by_direct_absorption_percent": 28.1}, "ground_state": {"method": "r²SCAN+rVV10", "program": "dft", "energy_above_hull_meV_per_atom": 10, "magnetic_order": "none"}, "notes_on_the_results": {"notes": ["Every transition is moved up by 0.38 eV, which makes the least direct gap 1.24 eV, as in HSE06. The band gap in HSE06 is 1.13 eV, and without phonons nothing is absorbed between the two.", "The transition across r²SCAN+rVV10's least direct gap, at Γ, is allowed: its Kane energy 2|p|²/m is 8.58 eV, as a mean over polarisations (13 across c and 0.00 along c). That is summed over the 2 transitions within about 0.03 eV of the lowest.", "Some polarisation reaches 1 per μm at 1.25 eV, and at 2.90 eV all of them do, a spread of 1.65 eV. By axis, it is first reached at 1.25 eV across c and 2.90 eV along c.", "Up to 8 eV, the mean ε₂, smoothed, has 6 peaks, of which the lowest in energy and the most prominent are 3.4 at 2.1 eV, 13 at 4.0 eV, 11 at 4.6 eV and 7.9 at 5.6 eV.", "Light of 589 nm lies above the direct gap, so the index there is the real part of a complex one, which we haven't tested and which can change fast with the wavelength. The mean index rises by 0.0618 from 656 to 486 nm, for an Abbe number of 33.5, which doesn't count, since the crystal absorbs at or near those wavelengths.", "Sunlight (AM1.5G) offers 43.6 mA/cm² above the band gap of 1.13 eV, of which a film 500 nm thick on a mirror, with no reflection at its front, absorbs 36.9 by direct transitions. With only the radiative loss of a perfect absorber with that gap, a film's efficiency would be 28.1%.", "Spin–orbit coupling, which is left out, narrows the band gap by 0.09 eV, and may move the onsets by as much.", "The remaining notes are on the crystal's structure and ground state.", "The crystal lies 10 meV per atom above another structure of this formula, a measured one (COD 7221178) in space group P6_3/mmc.", "At its size, the gap in r²SCAN+rVV10 is typically 20 to 40% too narrow, by our tests, and can be under half the real one."]}, "run_times": {"this_property": ["HSE06 single point with band energies (3 atoms, 294 k-points, bands at 1 k-point): 13 s on 16 vCPUs (AMD EPYC).", "r²SCAN+rVV10 single point with independent-particle optics, 2 runs (3 atoms, 567 k-points): 8 s (1 k-point for the optics, 6 empty bands) and 31 s (15 empty bands) on 4 vCPUs (AMD EPYC).", "Together these used 6.1 vCPU-minutes."]}}